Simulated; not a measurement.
{"formula": "Cs2TlRuF6", "space_group": "Fm-3m", "property": "magnetic ground state among collinear orders", "method": {"name": "r²SCAN", "program": "dft", "known_error": "On insulators without a U in our tests, it told rightly whether a magnet has a net moment or is an antiferromagnet in 124 of 135, missed measured ordered moments by 0.4 μB on average, and gave an order to 9 of 22 that really have none. Its competing phases and elements may have used any of our builds. Put on one zero, their energies agreed within 0.13 meV per atom in nine of ten, but about one magnetic run in fifty ended in another state."}, "notes": ["The moments are spins alone, and a site's is that within a sphere whose radius is about 0.4 of its atom's shortest bond. That holds only a third to three quarters of a 4d or 5d ion's spin.", "The values with spin–orbit coupling rest on a further run, with no atom moved and the spins started along c. All the others leave it out.", "The magnetic orders were compared without spin–orbit coupling, which is strong on Ru, and can change which is lowest."], "caution": "Some of these results are doubtful; see the notes after them.", "structure": {"cell": {"a": 9.281}, "sites": [["Cs", "8c", 0.25, 0.25, 0.25], ["Tl", "4a", 0, 0, 0], ["Ru", "4b", 0.5, 0.5, 0.5], ["F", "24e", 0.2837, 0, 0]], "relaxed_in": "r²SCAN", "starting_structure": "a calculated one from the Materials Project"}, "values": {"magnetic_order": "ferromagnetic", "kind_of_order_is_decided_in_this_method": false, "net_moment_μB_per_formula_unit": 1.0, "magnetisation_T": 0.058, "site_moments_μB": {"Ru": 0.64, "F": [0.03, -0.01]}, "with_spin_orbit": {"sizes_of_spin_moments_μB": {"Ru": 0.64}, "net_spin_moment_μB_per_formula_unit": 0.99}, "without_it_on_the_same_k_points": {"sizes_of_spin_moments_μB": {"Ru": 0.64}, "net_spin_moment_μB_per_formula_unit": 1.0}, "list_of_orders_from_another_structure_or_filling": [{"order": "spins opposed in all of the Ru–Ru pairs at 6.54 Å and half at 6.57 Å", "energy_meV_per_magnetic_atom": -0.1}, {"order": "spins opposed in half of the Ru–Ru pairs at 6.54 Å and half at 6.57 Å", "energy_meV_per_magnetic_atom": -0.1}, {"order": "spins opposed in none of the Ru–Ru pairs at 6.54 Å and all at 6.57 Å", "energy_meV_per_magnetic_atom": -0.1}, {"order": "parallel spins", "energy_meV_per_magnetic_atom": 0}]}, "ground_state": {"method": "r²SCAN", "program": "dft", "energy_above_hull_meV_per_atom": 17}, "notes_on_the_results": {"notes": ["By their coarse meshes of k-points, the list's energies can be several meV off.", "The runs in the list of orders had another structure, spin state or filling of the orbitals than the ground state, so their energies don't measure the coupling of its spins.", "The lowest orders that were compared lie within 1 meV per magnetic atom of each other, so in this method the crystal would order only below about 10 K, if at all, unless other pairs of spins couple more strongly.", "The magnetic order is undecided, since the lowest states are too close to rank with confidence. One of them has opposed spins and no net moment, and the values are for another.", "No state is clearly lower than this one, of those found from 13 collinear starts. The list's distances and energies, per Ru, are from rougher runs with fewer k-points, on one structure close to the final one. With the two compared states relaxed and with the full k-points, the best other state lies 0.1 meV per Ru lower. That is so slight that parallel spins are shown by convention.", "Parallel spins gain 268 meV per Ru on leaving the crystal's symmetry, under which the electrons share a degenerate level's orbitals equally. That comes from filling some of those orbitals rather than others, together with the distortion, and mostly from the filling if the atoms hardly move.", "A distortion to a lower symmetry strains the crystal by up to 0.7% and shifts atoms by up to 0.03 Å, which is averaged out in the structure that is given. Before that averaging, Ru has 6 F (4 at 1.99 and 2 at 2.05 Å).", "Without a U, the gap in r²SCAN of a compound with moments on an open d shell can be several times too narrow."]}}